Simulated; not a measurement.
{"series": "Crystals in Pnma with 4 Lu, 4 Pt and 4 X in the primitive cell: Hall coefficients", "what_changes": "the element X, and at times its site or the structure's type", "about": "These values are gathered from the members' own records, and the series may have further members that aren't given here. A pair of members is compared in the methods that have both. The methods disagree on it if two put it in opposite orders, each by more than any stated margin, and it's otherwise too close to tell if one is within that margin. Signs are counted likewise. A percentage is null where the mean size is within the margin. Agreement between methods doesn't show that they're right.", "quantities": [{"quantity": "the mean weak-field Hall coefficient at 295 K, for equal mean free paths, in 1e-10 m³/C", "methods_and_checks": ["Plane-wave PAW DFT, on perfect crystals at zero pressure, some of which may really be disordered, or stable only at another pressure or temperature. The main method is r²SCAN. Every method takes the main one's 0 K lattice. The transport is semiclassical, and the scattering isn't calculated: all states are assumed to have equal paths. The mean is a third of the Hall tensor's trace, and is negative for electrons. Our Hall coefficients missed their lab check, which was fixed beforehand for equal paths. In 15 nonmagnetic compounds at room temperature, two of them silicides and none an aluminide, the main method's differed from the measured ones by a median 59%, with one sign wrong, and 5 of 14 elements' signs were wrong too. For equal times the compounds' differed by 57%, with no sign wrong. With the phonons' own scattering they differed by 39%, with no sign wrong, in the 14 that gave a value. Most of the measurements are of films or were read off figures, and three doubtful ones were left out. Other studies of three of our worst misses, which we looked for only afterwards, differ from those used by up to tenfold and lie nearer to ours, so these figures may overstate our errors up to twofold."], "members": [{"member": "LuPtAl (Pnma)", "note": "In HSE06 the program warned of a possible lower state, with a gap or unpaired spins, though true metals can get that warning too. None was searched for. The mean Hall coefficient's sign depends on the scattering: r²SCAN's for equal paths is the opposite of that for equal times, and so may be wrong. In r²SCAN its bands' parts of the mean Hall coefficient for equal paths nearly cancel, so unequal scattering could change even its sign.", "r²SCAN": -0.242, "PBEsol": 0.078, "LAK": -0.132, "HSE06": -0.204, "r²SCAN with spin–orbit coupling": 0.287}, {"member": "LuPtSi (Pnma)", "note": "In HSE06 the program warned of a possible lower state, with a gap or unpaired spins, though true metals can get that warning too. None was searched for. In r²SCAN its ρλ differs 2.4-fold between directions, so a polycrystal's Hall coefficient can lie far from this mean.", "r²SCAN": 2.57, "PBEsol": 2.32, "LAK": 2.72, "HSE06": 2.93, "r²SCAN with spin–orbit coupling": 2.87}, {"member": "LuPtGa (Pnma)", "note": "In HSE06 the program warned of a possible lower state, with a gap or unpaired spins, though true metals can get that warning too. None was searched for. For a field along at least one axis, the Hall coefficient's sign depends on the scattering. In r²SCAN its bands' parts of the mean Hall coefficient for equal paths nearly cancel, so unequal scattering could change even its sign. In r²SCAN its ρλ differs 2.1-fold between directions, so a polycrystal's Hall coefficient can lie far from this mean.", "r²SCAN": 0.613, "PBEsol": 0.384, "LAK": 0.755, "HSE06": 0.837, "r²SCAN with spin–orbit coupling": 0.462}, {"member": "LuPtGe (Pnma)", "note": "In HSE06 the program warned of a possible lower state, with a gap or unpaired spins, though true metals can get that warning too. None was searched for. In r²SCAN its ρλ differs 2.2-fold between directions, so a polycrystal's Hall coefficient can lie far from this mean.", "r²SCAN": 2.18, "PBEsol": 1.82, "LAK": 2.32, "HSE06": 2.36, "r²SCAN with spin–orbit coupling": 2.41}], "agreement": {"margin": 0.05, "all methods": {"on_each_member's_sign": {"agree": 3, "disagree": 1}, "on_each_pair's_order": {"agree": 6, "disagree": 0}}, "PBEsol against r²SCAN": {"on_each_member's_sign": {"agree": 3, "disagree": 1}, "on_each_pair's_order": {"agree": 6, "disagree": 0}, "mean_difference": -0.13, "mean_absolute_difference_as_percent_of_the_mean_size": 20.7, "mean_absolute_difference_in_changes_between_members_as_percent_of_their_mean_size": 20.6}, "LAK against r²SCAN": {"on_each_member's_sign": {"agree": 4, "disagree": 0}, "on_each_pair's_order": {"agree": 6, "disagree": 0}, "mean_difference": 0.136, "mean_absolute_difference_as_percent_of_the_mean_size": 9.7, "mean_absolute_difference_in_changes_between_members_as_percent_of_their_mean_size": 1.2}, "HSE06 against r²SCAN": {"on_each_member's_sign": {"agree": 4, "disagree": 0}, "on_each_pair's_order": {"agree": 6, "disagree": 0}, "mean_difference": 0.201, "mean_absolute_difference_as_percent_of_the_mean_size": 14.3, "mean_absolute_difference_in_changes_between_members_as_percent_of_their_mean_size": 10.1}, "r²SCAN with spin–orbit coupling against r²SCAN": {"on_each_member's_sign": {"agree": 3, "disagree": 1}, "on_each_pair's_order": {"agree": 6, "disagree": 0}, "mean_difference": 0.227, "mean_absolute_difference_as_percent_of_the_mean_size": 21.6, "mean_absolute_difference_in_changes_between_members_as_percent_of_their_mean_size": 21.1}}}, {"quantity": "the mean weak-field Hall coefficient at 295 K, for equal relaxation times, in 1e-10 m³/C", "methods_and_checks": ["Plane-wave PAW DFT, on perfect crystals at zero pressure, some of which may really be disordered, or stable only at another pressure or temperature. The main method is r²SCAN. Every method takes the main one's 0 K lattice. The transport is semiclassical, and the scattering isn't calculated: all states are assumed to have equal times. The mean is a third of the Hall tensor's trace, and is negative for electrons. Our Hall coefficients missed their lab check, which was fixed beforehand for equal paths. In 15 nonmagnetic compounds at room temperature, two of them silicides and none an aluminide, the main method's differed from the measured ones by a median 59%, with one sign wrong, and 5 of 14 elements' signs were wrong too. For equal times the compounds' differed by 57%, with no sign wrong. With the phonons' own scattering they differed by 39%, with no sign wrong, in the 14 that gave a value. Most of the measurements are of films or were read off figures, and three doubtful ones were left out. Other studies of three of our worst misses, which we looked for only afterwards, differ from those used by up to tenfold and lie nearer to ours, so these figures may overstate our errors up to twofold."], "members": [{"member": "LuPtAl (Pnma)", "note": "In HSE06 the program warned of a possible lower state, with a gap or unpaired spins, though true metals can get that warning too. None was searched for. The mean Hall coefficient's sign depends on the scattering: r²SCAN's for equal paths is the opposite of that for equal times, and so may be wrong. In r²SCAN its bands' parts of the mean Hall coefficient for equal paths nearly cancel, so unequal scattering could change even its sign.", "r²SCAN": 3.66, "PBEsol": 3.65, "LAK": 3.51, "HSE06": 3.62, "r²SCAN with spin–orbit coupling": 3.84}, {"member": "LuPtSi (Pnma)", "note": "In HSE06 the program warned of a possible lower state, with a gap or unpaired spins, though true metals can get that warning too. None was searched for. In r²SCAN its ρλ differs 2.4-fold between directions, so a polycrystal's Hall coefficient can lie far from this mean.", "r²SCAN": 3.38, "PBEsol": 3.28, "LAK": 3.49, "HSE06": 3.31, "r²SCAN with spin–orbit coupling": 2.94}, {"member": "LuPtGa (Pnma)", "note": "In HSE06 the program warned of a possible lower state, with a gap or unpaired spins, though true metals can get that warning too. None was searched for. For a field along at least one axis, the Hall coefficient's sign depends on the scattering. In r²SCAN its bands' parts of the mean Hall coefficient for equal paths nearly cancel, so unequal scattering could change even its sign. In r²SCAN its ρλ differs 2.1-fold between directions, so a polycrystal's Hall coefficient can lie far from this mean.", "r²SCAN": 2.46, "PBEsol": 2.34, "LAK": 2.58, "HSE06": 2.87, "r²SCAN with spin–orbit coupling": 2.66}, {"member": "LuPtGe (Pnma)", "note": "In HSE06 the program warned of a possible lower state, with a gap or unpaired spins, though true metals can get that warning too. None was searched for. In r²SCAN its ρλ differs 2.2-fold between directions, so a polycrystal's Hall coefficient can lie far from this mean.", "r²SCAN": 4.06, "PBEsol": 3.73, "LAK": 4.17, "HSE06": 4.08, "r²SCAN with spin–orbit coupling": 3.88}], "agreement": {"margin": 0.05, "all methods": {"on_each_member's_sign": {"agree": 4, "disagree": 0}, "on_each_pair's_order": {"agree": 4, "disagree": 0, "too_close_to_tell": 2}}, "PBEsol against r²SCAN": {"on_each_member's_sign": {"agree": 4, "disagree": 0}, "on_each_pair's_order": {"agree": 6, "disagree": 0}, "mean_difference": -0.14, "mean_absolute_difference_as_percent_of_the_mean_size": 4.1, "mean_absolute_difference_in_changes_between_members_as_percent_of_their_mean_size": 19.3}, "LAK against r²SCAN": {"on_each_member's_sign": {"agree": 4, "disagree": 0}, "on_each_pair's_order": {"agree": 5, "disagree": 0, "too_close_to_tell": 1}, "mean_difference": 0.0475, "mean_absolute_difference_as_percent_of_the_mean_size": 3.6, "mean_absolute_difference_in_changes_between_members_as_percent_of_their_mean_size": 15.9}, "HSE06 against r²SCAN": {"on_each_member's_sign": {"agree": 4, "disagree": 0}, "on_each_pair's_order": {"agree": 6, "disagree": 0}, "mean_difference": 0.08, "mean_absolute_difference_as_percent_of_the_mean_size": 4.0, "mean_absolute_difference_in_changes_between_members_as_percent_of_their_mean_size": 29.5}, "r²SCAN with spin–orbit coupling against r²SCAN": {"on_each_member's_sign": {"agree": 4, "disagree": 0}, "on_each_pair's_order": {"agree": 5, "disagree": 0, "too_close_to_tell": 1}, "mean_difference": -0.06, "mean_absolute_difference_as_percent_of_the_mean_size": 7.4, "mean_absolute_difference_in_changes_between_members_as_percent_of_their_mean_size": 44.9}}}, {"quantity": "the transverse magnetoresistance at 295 K, in 10 T and for a path of 10 nm, in %", "methods_and_checks": ["Plane-wave PAW DFT, on perfect crystals at zero pressure, some of which may really be disordered, or stable only at another pressure or temperature. The main method is r²SCAN. Every method takes the main one's 0 K lattice. The transport is semiclassical, and the scattering isn't calculated: all states are assumed to have equal paths. It's a mean over three axes at right angles, and has no lab check."], "members": [{"member": "LuPtAl (Pnma)", "note": "In HSE06 the program warned of a possible lower state, with a gap or unpaired spins, though true metals can get that warning too. None was searched for.", "r²SCAN": 1.8, "PBEsol": 1.8, "LAK": 1.9, "HSE06": 1.9, "r²SCAN with spin–orbit coupling": 1.8}, {"member": "LuPtSi (Pnma)", "note": "In HSE06 the program warned of a possible lower state, with a gap or unpaired spins, though true metals can get that warning too. None was searched for.", "r²SCAN": 2.3, "PBEsol": 2.4, "LAK": 2.3, "HSE06": 2.3, "r²SCAN with spin–orbit coupling": 2.9}, {"member": "LuPtGa (Pnma)", "note": "In HSE06 the program warned of a possible lower state, with a gap or unpaired spins, though true metals can get that warning too. None was searched for.", "r²SCAN": 2.4, "PBEsol": 2.4, "LAK": 2.4, "HSE06": 2.4, "r²SCAN with spin–orbit coupling": 2.3}, {"member": "LuPtGe (Pnma)", "note": "In HSE06 the program warned of a possible lower state, with a gap or unpaired spins, though true metals can get that warning too. None was searched for.", "r²SCAN": 2.2, "PBEsol": 2.2, "LAK": 2.2, "HSE06": 2.2, "r²SCAN with spin–orbit coupling": 3.1}], "agreement": {"margin": 0.01, "all methods": {"on_each_member's_sign": {"agree": 4, "disagree": 0}, "on_each_pair's_order": {"agree": 3, "disagree": 3}}, "PBEsol against r²SCAN": {"on_each_member's_sign": {"agree": 4, "disagree": 0}, "on_each_pair's_order": {"agree": 5, "disagree": 0, "too_close_to_tell": 1}, "mean_difference": 0.025, "mean_absolute_difference_as_percent_of_the_mean_size": 1.1, "mean_absolute_difference_in_changes_between_members_as_percent_of_their_mean_size": 15.8}, "LAK against r²SCAN": {"on_each_member's_sign": {"agree": 4, "disagree": 0}, "on_each_pair's_order": {"agree": 6, "disagree": 0}, "mean_difference": 0.025, "mean_absolute_difference_as_percent_of_the_mean_size": 1.1, "mean_absolute_difference_in_changes_between_members_as_percent_of_their_mean_size": 15.8}, "HSE06 against r²SCAN": {"on_each_member's_sign": {"agree": 4, "disagree": 0}, "on_each_pair's_order": {"agree": 6, "disagree": 0}, "mean_difference": 0.025, "mean_absolute_difference_as_percent_of_the_mean_size": 1.1, "mean_absolute_difference_in_changes_between_members_as_percent_of_their_mean_size": 15.8}, "r²SCAN with spin–orbit coupling against r²SCAN": {"on_each_member's_sign": {"agree": 4, "disagree": 0}, "on_each_pair's_order": {"agree": 3, "disagree": 3}, "mean_difference": 0.35, "mean_absolute_difference_as_percent_of_the_mean_size": 18.4, "mean_absolute_difference_in_changes_between_members_as_percent_of_their_mean_size": 189.5}}}]}